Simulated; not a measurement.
{"formula": "CoSnS", "space_group": "P2_1/c", "property": "spin–orbit splittings at the band edges", "method": {"name": "r²SCAN with spin–orbit coupling", "program": "dft", "known_error": "In our tests on 11 semiconductors with no atom heavier than tellurium, r²SCAN's split-off energies were typically 5% under the measured ones (in Carrier and Wei, arXiv:cond-mat/0403409), while its gaps are usually too narrow, and its spin splittings have had only one test against measurement (Sakano et al., arXiv:1205.3005)."}, "notes": ["The bands, and so the gap, were made self-consistent with spin–orbit coupling, with no atom moved.", "The crystal has an inversion, which with time reversal keeps every level twofold, so no band's spins are split.", "Coordinates of k are in the reciprocal axes of the conventional cell.", "The remaining notes are on the crystal's structure and ground state.", "r²SCAN puts the magnetic metals Cr, Fe and Co too low in energy beside many of their compounds, so this crystal's energy above the hull may be too high."], "caution": "The crystal's structure or ground state is in some doubt; see the notes after the results.", "values": {"r²SCAN_gap_without_the_coupling_eV": 0.21, "r²SCAN_gap_with_the_coupling_eV": 0.21, "valence_top_at": "near k = (0.32, 0, 0.24)", "conduction_bottom_at": "zone-boundary point k = (0.5, 0, 0)", "valence_spin_splitting_meV": 0, "valence_spin_splitting_coefficient_α_eV_Å": 0, "conduction_spin_splitting_meV": 0, "conduction_spin_splitting_coefficient_α_eV_Å": 0}, "structure": {"cell": {"a": 6.027, "b": 5.924, "c": 6.02, "beta": 112.75}, "sites": [["Co", "4e", 0.1923, 0.0201, 0.192], ["Sn", "4e", 0.3534, 0.6351, 0.1282], ["S", "4e", 0.1436, 0.1373, 0.8278]], "relaxed_in": "r²SCAN", "starting_structure": "a guess, made by putting other elements into another crystal's structure, and relaxing or resizing it with learned potentials"}, "ground_state": {"method": "r²SCAN", "program": "dft", "energy_above_hull_meV_per_atom": 4, "magnetic_order": "none"}, "notes_on_the_results": {"notes": ["Without the coupling, neither edge is a threefold level that lies clear of the other bands, so no split-off energy is given.", "The remaining notes are on the crystal's structure and ground state.", "An estimate puts this formula's other structure higher. It rests on a stored DFT result in the DFT code's r²SCAN+rVV10, shifted by a fit to the scale of the DFT code's r²SCAN. Only the shift depends on a structure that a learned potential relaxed.", "In r²SCAN, a gap as narrow as this crystal's is often half the real one, or less."]}, "run_times": {"this_property": ["r²SCAN+SOC single point with band energies (12 atoms, 72 k-points, with a search for the band edges over many further k-points): 17 s on 16 vCPUs (AMD EPYC)."]}}